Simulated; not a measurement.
{"fragment": "AlH(acac)", "formula": "AlC5H8O2", "abbreviations": {"acac": "acetylacetonate, C5H7O2"}, "face": "RhAl(110)", "about": "Part of a network of reactions for the thermal atomic layer deposition of RhAl on itself. The slab was cut from the crystal at rev-vdW-DF2's lattice (a = 2.990 Å), and is 6.4 Å thick, with its lowest 50% of atoms held and Al and Rh outermost. In rev-vdW-DF2 it had the lowest surface energy of 8 endings of 5 low-index faces that aren't polar, each in its smallest cell, at chemical potentials midway between those of the film's equilibria with its two neighbouring solids. In rev-vdW-DF2's tests of this slab with Cl, CO and an adatom, a finer k-mesh than the energies' moved an energy of adsorption by up to 0.04 eV (2.3%), a wider cell (where the site was the same) by 0.009 eV (0.5%), and more held layers by 0.06 eV (3.7%), where the percentages are of those energies' mean size.", "method": "Plane-wave PAW DFT. rev-vdW-DF2 made the structures and vibrations, from starts that learned potentials proposed, and r²SCAN+rVV10, optB88-vdW and RPBE are single points on those structures. optB88-vdW is close kin to rev-vdW-DF2, so their agreement shows little, and RPBE has no dispersion, so it binds large fragments too weakly. A star marks what is adsorbed. Each fragment is alone in its cell on a clean face, where a film that grows is crowded and rough. Energies are electronic, with no zero-point energy unless they say so. The slab is Al32Rh32, with its lowest 32 atoms held, in a cell of 1.01 nm² by 25 Å, with a dipole correction. Its k-mesh is 2×2 shifted for structures and 3×3 for energies, which are extrapolated from a Gaussian smearing of 0.2 eV. Each energy had a search for lower electronic states. rev-vdW-DF2's also tested for a magnet, and the other methods have spin only where it found one. Free molecules and solids were relaxed in rev-vdW-DF2 too, in cells and meshes of their own, and each method has one cutoff for them and the slab. Atoms count as bonded within 1.22 times the sum of their covalent radii plus 0.1 Å, and hollows of different stacking aren't told apart. Wavenumbers are with the slab held still, so by the reduced mass the stretch of a bond to one of its atoms is too low, by up to about half where that atom is much the lighter.", "search": "The learned potential PET-MAD relaxed 112 starts, which were made by docking it at random sites. It then tried 96 changes to the lowest. Another learned potential relaxed 144 more starts. DFT relaxed 4 of the proposed structures.", "known_errors": ["Against 9 binding energies of H, O and small molecules on Ru, Rh and Ir, derived from measurements, the mean absolute error was 0.33 eV (29% of the mean size) in rev-vdW-DF2, 0.49 (43%) in r²SCAN+rVV10, 0.33 (29%) in optB88-vdW and 0.29 (25%) in RPBE. In rev-vdW-DF2, all of them were too strong. RPBE's error is mostly that of NH₃ and two alkanes, which it binds too weakly or not at all. In rev-vdW-DF2, 7 differences between them of over 0.2 eV (0.61 on average) were 25% off, and 100% had the right sign. So rev-vdW-DF2 missed our pass mark (0.2 eV and 25%, with differences under 50% off and 85% right in sign). Trends between faces are barely tested. No measured case had a halogen, a precursor or a large ligand, or was on Mo or a compound.", "In all 26 whole reactions that were checked against tabulated enthalpies (of metal halides, carbonyls and RuO₄), all four methods put the way from the gaseous precursor to the film too far uphill, by a mean 1.6 to 1.9 eV a molecule (47% to 57% of the mean size). Their spread doesn't show this error, and how it's shared among the steps is unknown.", "A random 75 early fragments were searched again, about three times as hard and from another seed. In rev-vdW-DF2 that found a state over 0.1 eV lower (3% of a mean formation energy) in 6 of them, by at most 0.8 eV. The larger ones among them had had about 50 to 65 starts on PET-MAD, where later ones have 112."], "first_starts_that_became_something_else_on_PET-MAD": {"Al(acac)* + H*": 14, "Al(Hacac)*": 2}, "formation_energy_eV": {"reaction": "Al(solid) + 5 CH4(g) + 2 H2O(g) → AlH(acac)* + 8 H2(g)", "rev-vdW-DF2": 1.49, "r²SCAN+rVV10": 1.81, "optB88-vdW": 1.23, "RPBE": 3.21, "range": "1.98 eV, 102% of their mean size (0.58 eV without RPBE)", "signs": "agree"}, "in_rev-vdW-DF2": {"bonded": "Al to 2 Al and 2 Rh; H to 1 Rh", "bonds_to_the_slab_Å": {"Al1–Rh(s)": [2.44, 2.48], "Al1–Al(s)": [2.94, 2.95], "H16–Rh(s)": [1.67]}, "own_bonds_Å": {"C2–C6": 1.49, "Al1–O7": 1.83, "C6–O7": 1.3, "C6–C8": 1.4, "C8–C10": 1.4, "C10–C11": 1.49, "Al1–O15": 1.83, "C10–O15": 1.3, "Al1–H16": 1.94}, "bader_charge_e": 0.91, "bader_charges_e": {"Al1": 2.19, "C2": 0.02, "C6": 0.73, "O7": -1.31, "C8": -0.05, "C10": 0.73, "C11": 0.02, "O15": -1.31}, "work_function_eV": {"clean": 5.05, "with_it": 3.46}, "d_band_centre_of_the_bonded_atoms_when_clean_eV": -1.61, "largest_move_of_a_slab_atom_Å": 0.2, "wavenumbers_cm-1": "23 26 40 87 100 111 124 154 160 168 245 266 321 369 386 412 535 536 609 642 691 726 782 936 937 1002 1008 1015 1020 1172 1284 1340 1346 1361 1413 1413 1428 1430 1522 1523 1678 2933 2940 2998 3001 3056 3057 3120", "structure_Å": "Al1 0.00 0.00 1.89; C2 -2.92 0.17 4.73; H3 -2.91 1.24 4.99; H4 -3.70 0.04 3.96; H5 -3.16 -0.44 5.61; C6 -1.61 -0.20 4.11; O7 -1.22 0.56 3.14; C8 -0.87 -1.31 4.56; H9 -1.27 -1.91 5.38; C10 0.41 -1.63 4.07; C11 1.21 -2.76 4.63; H12 0.74 -3.21 5.51; H13 1.32 -3.52 3.84; H14 2.22 -2.41 4.87; O15 0.97 -0.98 3.10; H16 1.11 1.57 1.65; Al(s) -1.75 1.34 -0.08; Al(s) 1.83 -1.19 -0.08; Rh(s) -0.79 -1.10 -0.13; Rh(s) 0.93 1.32 0.02"}, "run_times": ["a search for a fragment's poses with the learned potential PET-MAD (80 atoms): 912 s on 16 vCPUs (AMD EPYC).", "relaxations with a learned potential, and not DFT (80 atoms): 27 s on one shared H100.", "rev-vdW-DF2 relaxation of a slab, 5 runs (64 to 80 atoms): 21 to 254 s each on 16 vCPUs (AMD EPYC, Intel Xeon).", "rev-vdW-DF2 single point on a slab, with a search for lower electronic states, 3 runs (64 to 80 atoms): 12 to 257 s each on 16 vCPUs (AMD EPYC, Intel Xeon).", "r²SCAN+rVV10 single point on a slab, with a search for lower electronic states, 2 runs (64 to 80 atoms): 72 to 165 s each on 16 vCPUs (AMD EPYC).", "optB88-vdW single point on a slab, with a search for lower electronic states, 2 runs (64 to 80 atoms): 21 to 71 s each on 16 vCPUs (AMD EPYC, Intel Xeon).", "RPBE single point on a slab, with a search for lower electronic states, 2 runs (64 to 80 atoms): 18 to 26 s each on 16 vCPUs (AMD EPYC).", "rev-vdW-DF2 force constants of an adsorbate by finite differences in the DFT code, 3 runs (80 atoms): 330 to 633 s each on 16 vCPUs (AMD EPYC, Intel Xeon)."]}